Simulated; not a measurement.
{"molecule": "AlCl2(AsH3)", "what": "The cross section and rate for the ionisation of (arsine)dichloroaluminium by electrons, with its polarisability, in the gas", "formula": "H3AlAsCl2", "ligands": {"AsH3": "arsine"}, "about": "Each species is calculated as one molecule in vacuum, in its lowest form found. Molecules are chosen to fill series, and some have never been made.", "series": ["The ions of MCl2(AsH3), in the gas", "The ions of Al(AsH3)X2, in the gas", "The ions of AlCl2L (L neutral), in the gas", "The ions of AlClₙ(AsH3), in the gas"], "method": {"structure": "The lowest form found of the neutral, a doublet, from starts that the learned potential OrbMol-v2 proposed. It was relaxed in ωB97X-D3(BJ), in PySCF.", "cross_section": "The binary-encounter-Bethe (BEB) model of Kim and Rudd (Phys. Rev. A 50, 3954), a formula with no fitted constant, on the binding and kinetic energies of Hartree–Fock orbitals from PySCF 2.15.1. Those are in def2-TZVP. The level with the largest share (95%) of the orbital that ωB97X-D3(BJ)'s ion lacks is moved to ωB97M-V's vertical ionisation energy, as is any that lies above that, and the others keep Hartree–Fock's energies, which are often too deep. The rates depend strongly on those levels, so they're rougher than the peak. It's the total over all the ions that a collision gives, but leaves out excitation followed by autoionisation. Orbitals of like energies are listed together. Atoms beyond Ne have that basis uncontracted, and SBKJC core potentials, after Huo and Kim (Chem. Phys. Lett. 319, 576). Ionisation from those cores is left out.", "on_G₀W₀'s_levels": "The same sum, on ωB97X-D3(BJ)'s orbitals in that basis, with their binding energies from PySCF's G₀W₀ (density-fitted, by analytic continuation), and with no level moved. Each estimates a band of the photoelectron spectrum, without spin–orbit coupling, though beyond about 20 eV a real band often breaks up into satellites. Levels that DFT puts deeper than 40 eV only keep DFT's energies, and are marked so. A level's make-up is Löwdin's, in the free atoms' orbitals. Each spin has levels of its own, which only roughly stand for the ion's multiplets.", "dipole_and_polarisability": "ωB97M-V without its VV10 term, in PySCF, with all electrons in x2c-TZVPPall and diffuse functions. The polarisability is the electronic part alone, from the dipole in small static fields."}, "checks_against_measurements": ["On 13 measured peak cross sections of main-group molecules (etchants, CO2 and halides of Si, Ga, Ge and Sn), BEB on Hartree–Fock's levels is off by a mean of 1.54 Å² (20.6%), and it misses the limits that were set beforehand (20% in values, 50% in their differences, and 85% of those with the right sign). Its mean signed error is -9.8%, and its largest is 3.71 Å². Its differences between related molecules are 38% off, and 10 of the 11 that are clearly not zero have the right sign. On those 13, BEB on G₀W₀'s levels is off by 22.7%, and misses the limits too. On 7 more (alcohols, oxides of nitrogen and C2H2), which are too few to judge, the two are off by 12.5% and 20.6%, or 16.1% and 19.5% with a rough value for SiMe4.", "The rates, and the cross sections away from the peak, aren't checked.", "On 240 measured photoelectron bands up to 20 eV, of 50 small closed-shell molecules with no metal (matched in order), G₀W₀ is off by a mean of 0.24 eV (1.6%) and at most 1.0 eV, which passes the limit of 3% that was set beforehand. On 58 measured first bands of closed shells, many with heavy atoms, G₀W₀ is off by a mean of 0.15 eV (1.3%) and at most 0.5 eV, which passes the limit of 3% that was set beforehand. Radicals' aren't checked.", "On 16 measured polarisabilities (of hydrides, halides, three metallocenes and OsO4), ωB97M-V is off by a mean of 0.31 Å³ (3.6%), which passes the limit of 6% that was set beforehand, as do its trends. It had no case like this one, so this counts as unchecked."], "vertical_ionisation_energy_eV": {"ωB97M-V": 7.35, "PBE0-D3(BJ)": 7.52, "r²SCAN-D4": 7.55, "B2GP-PLYP-D3(BJ)": 7.43, "CCSD(T)": 7.43}, "Hartree–Fock_orbitals_[binding_eV,kinetic_eV,electrons]": [[8.1, 12.9, 1, "moved to the ionisation energy"], [11.5, 20.6, 2], [11.8, 23.4, 2], [12.2, 22.5, 2], [12.5, 21.1, 1], [12.8, 20.3, 1], [13.3, 17.7, 2], [13.3, 22.3, 1], [13.6, 22.3, 1], [15.4, 15.2, 5], [16.0, 15.0, 1], [24.7, 9.8, 2], [28.8, 14.1, 4]], "BEB_cross_section_Å²": {"8 eV": 0.149, "10 eV": 0.602, "12 eV": 1.04, "15 eV": 2.88, "20 eV": 6.59, "30 eV": 11.1, "50 eV": 14.1, "70 eV": 14.3, "100 eV": 13.4, "200 eV": 9.97, "500 eV": 5.57, "1000 eV": 3.3}, "its_peak": {"eV": 62, "Å²": 14.4}, "BEB_rate_coefficient_for_Maxwellian_electrons_m³_per_s": {"kT = 2 eV": {"value": 7.6e-16, "with_the_methods'_highest_and_lowest_ionisation_energies": [6.8e-16, 7.6e-16]}, "kT = 3 eV": {"value": 4.6e-15, "with_the_methods'_highest_and_lowest_ionisation_energies": [4.3e-15, 4.6e-15]}, "kT = 5 eV": {"value": 2.5e-14, "with_the_methods'_highest_and_lowest_ionisation_energies": [2.4e-14, 2.5e-14]}, "kT = 10 eV": {"value": 1.1e-13, "with_the_methods'_highest_and_lowest_ionisation_energies": [1.1e-13, 1.1e-13]}}, "on_G₀W₀'s_levels": {"G₀W₀_levels_[binding_eV,kinetic_eV,electrons,make-up]": [[7.7, 13.4, 1, "35% Al 3s, 34% Al 3p"], [11.0, 21.4, 2, "68% Cl 3p, 21% As 4p"], [11.2, 23.6, 2, "98% Cl 3p"], [11.5, 22.7, 2, "98% Cl 3p"], [11.9, 20.6, 2, "89% Cl 3p"], [12.7, 17.5, 2, "53% Cl 3p, 25% As 4p"], [12.7, 22.3, 2, "90% Cl 3p"], [14.5, 15.1, 1, "40% As 4p, 40% H 1s"], [14.7, 15.0, 3, "50% H 1s, 46% As 4p"], [14.8, 15.0, 2, "43% Cl 3p, 21% As 4p"], [22.3, 10.0, 2, "60% As 4s, 32% H 1s"], [24.3, 14.2, 4, "86% Cl 3s"]], "BEB_cross_section_Å²": {"8 eV": 0.0559, "10 eV": 0.456, "12 eV": 1.08, "15 eV": 3.38, "20 eV": 7.47, "30 eV": 12.4, "50 eV": 15.5, "70 eV": 15.6, "100 eV": 14.5, "200 eV": 10.7, "500 eV": 5.96, "1000 eV": 3.53}, "its_peak": {"eV": 60, "Å²": 15.7}, "BEB_rate_coefficient_for_Maxwellian_electrons_m³_per_s": {"kT = 2 eV": 7.2e-16, "kT = 3 eV": 4.8e-15, "kT = 5 eV": 2.8e-14, "kT = 10 eV": 1.3e-13}, "agreement": "Its first level, at 7.71 eV, is 5% above ωB97M-V's vertical ionisation energy. Its peak is 10% above that on Hartree–Fock's levels, and its rate at kT = 3 eV is 6% above theirs."}, "in_ωB97M-V": {"dipole_moment_D": 4.65, "mean_polarisability_Å³": 14.8}, "atoms_in_ωB97X-D3(BJ)_Å": "Al 0.000 0.000 0.000; Cl 1.211 0.047 1.759; Cl 0.956 -0.838 -1.717; As 0.506 2.453 -0.651; H 0.114 3.559 0.285; H -0.053 3.017 -1.924; H 1.951 2.809 -0.848", "run_times": ["ωB97X-D3(BJ) relaxations of a neutral species, with its vibrations, and its single points in four functionals and with spin–orbit coupling, and its ions at that structure, its Hartree–Fock orbitals and its dipole in small fields, in PySCF (7 atoms): 834 s on 4 vCPUs (AMD EPYC).", "ωB97X-D3(BJ) single points of a neutral and its cation, with the neutral's Hartree–Fock orbitals and G0W0 levels, in PySCF (7 atoms): 86 s on 4 vCPUs (Intel Xeon)."]}